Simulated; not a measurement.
{"formula": "TbB4", "space_group": "P4/mbm", "property": "Bader charges", "method": {"name": "r²SCAN, with Bader's analysis of the density", "program": "our DFT code", "known_error": "In our tests on ten compounds of lanthanides with 4f in the core, our DFT code's charge on the lanthanide was 0.03 to 0.08 e higher than VASP's, and no other element's differed by more."}, "notes": ["Sites are numbered by element in the order of the structure's list, and are given only where an element's atoms differ by 0.05 e or more.", "A Bader charge is not an oxidation state: in a salt it's usually smaller, and in an alloy it also counts how the atoms share the space.", "Our own script averages the atoms' charges, and gives any maximum of the density on a bond between two like atoms of a non-metal or metalloid to those atoms.", "Electrons between the atoms, as in an electride, count as an atom's unless the density has a maximum there.", "The remaining notes are on the crystal's structure and ground state.", "Tb is calculated as trivalent, with its 4f electrons held in the core, so their moment and levels are left out. Its PAW file is pslibrary's, regenerated with an added f projector that was set by agreement with VASP."], "structure": {"cell": {"a": 7.11, "c": 4.025}, "sites": [["Tb", "4g", 0.1821, 0.6821, 0], ["B", "4e", 0, 0, 0.2033], ["B", "4h", 0.4126, 0.9126, 0.5], ["B", "8j", 0.0387, 0.1756, 0.5]], "relaxed_in": "r²SCAN", "starting_structure": "a measured one from the Crystallography Open Database"}, "values": {"mean_charges_e": {"Tb": 1.69, "B": -0.42}, "charges_of_unlike_sites_e": {"B1": -0.45, "B2": -0.31, "B3": -0.46}, "mean_basin_volumes_Å3": {"Tb": 15.2, "B": 8.9}}, "ground_state": {"method": "r²SCAN", "program": "our DFT code", "energy_above_hull_meV_per_atom": 0, "magnetic_order_without_4f_moments": "none"}, "run_times": {"this_property": ["Our DFT code, r²SCAN single point with Bader charges (20 atoms, 432 k-points): 18 s on 16 vCPUs (AMD EPYC)."]}}